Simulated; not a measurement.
{"formula": "Ca2Sb", "space_group": "I4/mmm", "property": "band gap under pressure", "method": {"name": "r²SCAN+rVV10, from cells of slightly less and more volume with the shape and atoms relaxed, at 0 K", "program": "dft", "known_error": "In our tests of r²SCAN on nine mostly stiff crystals without moments, the gap's dE/d ln V was on average 1.0 eV from the measured one and its dE/dP 7 meV per GPa, though a soft crystal's error per GPa can be many times that."}, "notes": ["The remaining notes are on the crystal's structure and ground state.", "The ground state's two gaps alone don't show whether spin–orbit coupling has inverted the bands."], "caution": "Some of these results are doubtful; see the notes after them.", "values": {"gap_slope_with_pressure_meV_per_GPa": -35.3, "gap_slope_with_log_volume_eV": 1.36, "least_direct_gap_slope_with_log_volume_eV": 2.09, "hydrostatic_bulk_modulus_GPa": 38.5}, "structure": {"cell": {"a": 4.742, "c": 16.643}, "sites": [["Ca", "4c", 0, 0.5, 0], ["Ca", "4e", 0, 0, 0.1751], ["Sb", "4e", 0, 0, 0.3644]], "relaxed_in": "r²SCAN+rVV10", "starting_structure": "a calculated one from the Materials Project"}, "ground_state": {"method": "r²SCAN+rVV10", "program": "dft", "energy_above_hull_meV_per_atom": 0, "band_gap_eV": 0.08, "band_gap_with_spin_orbit_eV": 0.08, "magnetic_order": "none"}, "notes_on_the_results": {"notes": ["With 1% less and more volume (steps of 0.01 in ln V), and the shape and atoms relaxed, the pressure changes by +0.39 and −0.38 GPa, which is a bulk modulus of 38.5 GPa. Each 1% of volume changes a by 0.38% and c by 0.23%.", "The r²SCAN+rVV10 gap changes by −14 meV when squeezed and by +13 meV when stretched, so dE/d ln V is 1.36 eV and dE/dP is −35.3 meV per GPa.", "The least direct gap changes by −21 meV when squeezed and by +21 meV when stretched, so its dE/d ln V is 2.09 eV and its dE/dP is −54.2 meV per GPa.", "Spin–orbit coupling may invert the bands, and these values, which leave it out, could then be far off.", "The remaining notes are on the crystal's structure and ground state.", "In r²SCAN+rVV10, a gap as narrow as this crystal's is often half the real one, or less."]}, "run_times": {"this_property": ["r²SCAN+rVV10 relaxation in a fixed cell, 5 runs (6 atoms, 243 k-points): from 6 s to 19 s (both of those: 1 step) on 16 vCPUs, summing to 63 s.", "r²SCAN+rVV10 single point with band energies, 3 runs (6 atoms, 147 k-points, bands at 68 k-points): 8 to 19 s each on 4 vCPUs (AMD EPYC), summing to 46 s.", "Together these used 20 vCPU-minutes."]}}